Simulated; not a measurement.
{"formula": "C12H30N8O6Pt", "space_group": "P-1", "property": "refractive index and optical absorption", "method": {"name": "r²SCAN+rVV10 by independent particles, moved to HSE06's gap, without excitons, local fields, phonons or spin–orbit coupling", "program": "dft", "known_error": "In our tests on three crystals of molecules or rare-gas atoms the refractive index was 6 to 9% too high, partly because their relaxed cells are denser than the measured ones."}, "notes": ["If p, d or f levels of Pt form a band edge, spin–orbit coupling mixes them, which can shrink the spread between polarisations.", "If this gap lies between the filled and the empty d levels of Pt, excitations within that shell can absorb light far below it.", "The onsets rest on HSE06's gap, which is too narrow in such crystals, and leave out excitons, which lower a real edge and so take back much of that error, or reverse it. In our two tests, that gap lay 0.3 and 0.4 eV above the measured edge of absorption.", "Coordinates of k are in the reciprocal axes of the conventional cell.", "The remaining notes are on the crystal's structure and ground state.", "In a crystal of molecules, the gap in r²SCAN+rVV10 was typically 35 to 45% narrower than by G₀W₀ in our tests."], "caution": "Some of these results are doubtful; see the notes after them.", "structure": {"cell": {"a": 6.9, "b": 7.515, "c": 9.04, "alpha": 86.6, "beta": 86.17, "gamma": 86.08}, "sites": [["Pt", "1a", 0, 0, 0], ["C", "2i", 0.1447, 0.1231, 0.2814], ["C", "2i", 0.1619, 0.4311, 0.2998], ["C", "2i", 0.2165, 0.0913, 0.4269], ["C", "2i", 0.2567, 0.2326, 0.5025], ["C", "2i", 0.2631, 0.5573, 0.5247], ["C", "2i", 0.3444, 0.847, 0.808], ["O", "2i", 0.1372, 0.5907, 0.2493], ["O", "2i", 0.1871, 0.4247, 0.925], ["O", "2i", 0.4936, 0.7439, 0.1997], ["N", "2i", 0.0952, 0.9917, 0.205], ["N", "2i", 0.125, 0.2936, 0.2219], ["N", "2i", 0.2286, 0.8178, 0.9496], ["N", "2i", 0.2293, 0.4031, 0.4418], ["H", "2i", 0.0724, 0.4101, 0.8698], ["H", "2i", 0.1163, 0.8689, 0.2569], ["H", "2i", 0.1344, 0.6497, 0.5265], ["H", "2i", 0.1579, 0.3673, 0.0247], ["H", "2i", 0.1803, 0.6915, 0.952], ["H", "2i", 0.2388, 0.9567, 0.4745], ["H", "2i", 0.2489, 0.8508, 0.7167], ["H", "2i", 0.2941, 0.5112, 0.6375], ["H", "2i", 0.3215, 0.8161, 0.0335], ["H", "2i", 0.3128, 0.2202, 0.6122], ["H", "2i", 0.3845, 0.6287, 0.4727], ["H", "2i", 0.4136, 0.973, 0.8068], ["H", "2i", 0.3956, 0.3245, 0.8495], ["H", "2i", 0.3853, 0.6674, 0.2166], ["H", "2i", 0.4564, 0.7378, 0.7948]], "relaxed_in": "r²SCAN+rVV10", "starting_structure": "a measured one from the Crystallography Open Database"}, "values": {"refractive_index_at_long_wavelengths": 1.75, "electronic_permittivity": 3.06, "refractive_index_at_589_nm": 1.8, "refractive_index_at_589_nm_by_polarisation": {"at 26° from a": 1.58, "at 47° from c": 1.76, "at 40° from b": 2.04}, "birefringence_at_long_wavelengths": 0.365, "birefringence_at_589_nm": 0.452, "abbe_number": 17, "onset_of_direct_absorption_at_1_per_μm_eV": 3.73, "onset_above_band_gap_eV": 0.12, "onset_of_direct_absorption_at_10_per_μm_eV": 3.74, "direct_absorption_at_589_nm_per_μm": 0, "efficiency_of_an_ideal_solar_cell_0.5_μm_thick_by_direct_absorption_percent": 0.4}, "ground_state": {"method": "r²SCAN+rVV10", "program": "dft", "energy_above_hull_meV_per_atom": 111, "magnetic_order": "none"}, "notes_on_the_results": {"notes": ["Every transition is moved up by 0.94 eV, which makes the least direct gap 3.73 eV, as in HSE06. The band gap in HSE06 is 3.61 eV, and without phonons nothing is absorbed between the two.", "The transition across r²SCAN+rVV10's least direct gap, at the zone-boundary point k = (0, 0, 0.5), is allowed: its Kane energy 2|p|²/m is 1.29 eV, as a mean over polarisations.", "Some polarisation reaches 1 per μm at 3.73 eV, and at 4.81 eV all of them do, a spread of 1.08 eV. The first polarisation lies at 45° from b and the last at 24° from a, 90° apart. In between, the strongest absorption falls back to 0.47 per μm, at 4.65 eV.", "Up to 11 eV, the mean ε₂, smoothed by 0.1 eV, has 6 peaks, of which the lowest in energy and the most prominent are 3.4 at 3.9 eV, 1.7 at 4.9 eV, 2.2 at 6.4 eV and 2.2 at 8.9 eV.", "Spin–orbit coupling, which is left out, narrows the least direct gap by 0.08 eV, and may move the onsets by as much.", "The remaining notes are on the crystal's structure and ground state.", "Its volume ends 5% smaller than in the measured structure from which it began. The calculation leaves out thermal and zero-point expansion."]}, "run_times": {"this_property": ["HSE06 single point with band energies (57 atoms, 24 k-points, bands at 6 k-points): 20 s on 32 vCPUs (AMD EPYC).", "r²SCAN+rVV10 single point with independent-particle optics (57 atoms, 45 k-points, 215 bands, k·p interpolation between the k-points): 40 s on 16 vCPUs (Intel Xeon).", "r²SCAN+rVV10 single point with independent-particle optics (57 atoms, 45 k-points, 1 k-point for the optics, 81 empty bands): 22 s on 16 vCPUs (AMD EPYC).", "Together these used 27 vCPU-minutes."]}}